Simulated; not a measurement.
{"formula": "Y3RhGa3", "space_group": "C2/m", "property": "optical response and colour of a metal", "method": {"name": "r²SCAN", "program": "dft", "known_error": "In our tests on 21 metals, its reflectance near 633 nm missed the measured one by 4 percentage points in the median, but by 19 to 28 in copper, TiN and AuAl₂, and in an earlier test by 38 in VN."}, "notes": ["The spectrum is that of independent particles, without local fields or spin–orbit coupling. The free electrons' damping isn't calculated, but taken as 0.1 eV. The transitions between bands are smeared by 0.1 eV, and their lifetimes, which would smooth peaks and dips, are left out.", "A reflectance is a flat surface's at normal incidence, and the colour is that of its mirror reflection in daylight. They and ε are means over polarisations. The film is free-standing and has that mean ε, and the sunlight is AM1.5G. The sphere is far smaller than the wavelength, and a value for a range is a mean over photon energy.", "The lowest plasmon is taken as the first energy at which ε₁ rises through zero with an ε₂ under 2, or under 5 if that zero is sharp. The strongest peak of energy loss can lie far higher. Over 8 eV ε₁ often grazes zero, so the plasmon can be many eV wide, and another zero could have counted. Its energy hasn't been tested against measurement."], "structure": {"cell": {"a": 10.854, "b": 4.272, "c": 14.098, "beta": 110.08}, "sites": [["Y", "4i", 0.0298, 0, 0.3822], ["Y", "4i", 0.1045, 0, 0.9225], ["Y", "4i", 0.2389, 0, 0.2353], ["Rh", "4i", 0.2547, 0, 0.5946], ["Ga", "4i", 0.3629, 0, 0.4594], ["Ga", "4i", 0.392, 0, 0.9235], ["Ga", "4i", 0.4645, 0, 0.7654]], "relaxed_in": "r²SCAN", "starting_structure": "a calculated one from the Alexandria database"}, "values": {"unscreened_plasma_energy_of_free_electrons_eV": 2.33, "least_unscreened_plasma_energy_over_polarisations_eV": 1.52, "polarisation_of_plasmon_and_onset": "in the direction in which the crystal conducts best", "lowest_plasmon_eV": 13.8, "interband_onset_eV": null, "reflectance_percent": {"450 nm": 42, "550 nm": 48, "633 nm": 51, "650 nm": 51}, "permittivity_at_633_nm": {"ε1": -0.69, "ε2": 16}, "interband_ε2": {"0.5 eV": 51, "0.75 eV": 41, "1 eV": 30, "1.25 eV": 28, "1.5 eV": 21, "2 eV": 16, "3 eV": 9.4, "5 eV": 8.3}, "plasmonic_quality_−ε1/ε2_at_633_nm": 0.04, "colour_CIELAB": {"L*": 75, "a*": 0, "b*": 6, "C*": 6}, "sunlight_absorbed_by_an_opaque_piece_percent": 47, "daylight_through_a_10_nm_film_percent": 32, "width_of_hyperbolic_range_eV": 0.0, "absorption_of_a_small_sphere_in_water_um2_per_um3": {"400 to 700 nm": 20, "700 to 1350 nm": 6.2}, "mean_interband_ε2_from_800_to_2500_nm": 33}, "ground_state": {"method": "r²SCAN", "program": "dft", "energy_above_hull_meV_per_atom": 16, "magnetic_order": "none"}, "notes_on_the_results": {"notes": ["The free electrons' plasma energy is 2.33 eV (3.0 along b, 2.2 perpendicular to the bc plane and 1.5 along c). The plasmon is given for light polarised in the direction in which the crystal conducts best. That polarisation's ε₁ first rises through zero at 0.54 eV, but with an ε₂ of 53 that is too damped to count as a plasmon. The lowest zero that is sharp, or has little loss, is the plasmon at 13.80 eV.", "For light polarised in the direction in which the crystal conducts best, the ε₂ of the transitions between bands is already over 1 at 0.3 eV, the lowest energy that is looked at, so no onset is given. A clear window, in which it stays under 1 just above the plasmon, is looked for only where the plasmon lies under 5 eV.", "At 633 nm, by axis, ε is −2.4 + 15i at 54° from a, −1.4 + 18i along b and 1.7 + 15i at 33° from c. Depending on the polarisation, the reflectance runs from 47 to 54%, a contrast of 6 points by the unrounded values.", "The absorption of a small sphere of it in water has no strong, clear peak between 0.5 and 5 eV, but rises to 49 μm² per μm³ by 5 eV. The sphere's plasmon needs ε₁ near −3.5 and a small ε₂.", "From 1.52 eV to 3.17 eV, ε₁ is negative for one polarisation and positive for another, and that is the widest of several such stretches. But to count as hyperbolic it has to be larger in size than ε₂ in both, and no such range is 0.05 eV wide. Within that stretch it comes nearest at 2.72 eV, where ε is −2.4 + 9.8i along b and 2.7 + 11i at 19° from a."]}, "run_times": {"this_property": ["r²SCAN single point with independent-particle optics (14 atoms, 225 k-points, 217 bands, k·p interpolation between the k-points): 74 s on 16 vCPUs (AMD EPYC)."]}}